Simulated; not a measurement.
{"formula": "La3Y13O24", "space_group": "P1", "property": "relaxed structure and formation energy", "method": {"name": "r²SCAN", "program": "dft", "known_error": "On oxides and halides in our tests, it missed measured formation enthalpies by 0.07 eV per atom and volumes by 1% on average. Its competing phases and elements may have used any of our builds. Put on one zero, their energies agreed within 0.13 meV per atom in nine of ten, but about one magnetic run in fifty ended in another state."}, "notes": ["A learned potential took the relaxation's first steps, and DFT finished it. No distortion of lower symmetry was looked for, except any that an order of spins or orbitals brings, so the crystal may be unstable against one.", "The hull is built from a list of measured and predicted phases of these elements, in the same method. Most of those were relaxed by a learned potential and then loosely by DFT, which in a few left the potential's cell as it was.", "In our tests the cohesive energies of 22 transition metals missed by 0.4 eV per atom on average, and a compound carries its elements' errors in proportion.", "A label such as La1 counts that element's sites, in the structure's order.", "The formation energy is relative to double hcp La, hcp Y (ferromagnetic in r²SCAN, unlike the real metal; the moments lower that metal by about 40 meV per Y atom) and O₂ molecules.", "The gap in r²SCAN is typically 20 to 30% too narrow, by our tests."], "caution": "Some of these results are doubtful; see the notes after them.", "structure": {"cell": {"a": 9.263, "b": 9.329, "c": 9.332, "alpha": 109.59, "beta": 109.28, "gamma": 109.35}, "sites": [["La", "1a", 0, 0, 0], ["La", "1a", 0.0277, 0.2178, 0.7434], ["La", "1a", 0.8031, 0.5248, 0.7754], ["Y", "1a", 0.0298, 0.7141, 0.2499], ["Y", "1a", 0.0654, 0.5035, 0.5595], ["Y", "1a", 0.251, 0.4723, 0.2846], ["Y", "1a", 0.2784, 0.2477, 0.5244], ["Y", "1a", 0.2828, 0.7508, 0.0289], ["Y", "1a", 0.315, 0.0319, 0.7738], ["Y", "1a", 0.4907, 0.9922, 0.4887], ["Y", "1a", 0.5254, 0.7843, 0.8089], ["Y", "1a", 0.5292, 0.2795, 0.3062], ["Y", "1a", 0.5603, 0.4986, 0.061], ["Y", "1a", 0.7414, 0.9621, 0.2731], ["Y", "1a", 0.7752, 0.7443, 0.5192], ["Y", "1a", 0.777, 0.2506, 0.036], ["O", "1a", 0.0053, 0.2168, 0.4729], ["O", "1a", 0.0113, 0.491, 0.3025], ["O", "1a", 0.0199, 0.2714, 0.0092], ["O", "1a", 0.0481, 0.9669, 0.7537], ["O", "1a", 0.0521, 0.4916, 0.7968], ["O", "1a", 0.0568, 0.7879, 0.05], ["O", "1a", 0.2348, 0.9761, 0.4935], ["O", "1a", 0.2585, 0.221, 0.2672], ["O", "1a", 0.2725, 0.7852, 0.7898], ["O", "1a", 0.2908, 0.716, 0.2663], ["O", "1a", 0.3218, 0.2912, 0.7936], ["O", "1a", 0.3216, 0.5208, 0.5624], ["O", "1a", 0.5067, 0.7047, 0.0151], ["O", "1a", 0.5075, 0.5187, 0.2849], ["O", "1a", 0.5156, 0.0172, 0.2525], ["O", "1a", 0.5337, 0.2354, 0.0565], ["O", "1a", 0.5392, 0.2655, 0.5557], ["O", "1a", 0.5539, 0.0152, 0.757], ["O", "1a", 0.7268, 0.7386, 0.744], ["O", "1a", 0.7357, 0.9749, 0.5239], ["O", "1a", 0.7688, 0.4758, 0.9984], ["O", "1a", 0.7748, 0.0185, 0.0664], ["O", "1a", 0.8069, 0.5049, 0.5045], ["O", "1a", 0.8188, 0.7588, 0.2952]], "relaxed_in": "r²SCAN", "before_relaxation": {"source": "a guess, made by putting other elements into another crystal's structure, and relaxing or resizing it with learned potentials", "space_group": "P1", "cell": {"a": 9.276, "b": 9.32, "c": 9.325, "alpha": 109.55, "beta": 109.35, "gamma": 109.38}, "sites": [["La", "1a", 0, 0, 0], ["La", "1a", 0.0279, 0.219, 0.7445], ["La", "1a", 0.8034, 0.5252, 0.7758], ["Y", "1a", 0.0297, 0.7151, 0.2503], ["Y", "1a", 0.0648, 0.5039, 0.5594], ["Y", "1a", 0.2511, 0.4729, 0.2845], ["Y", "1a", 0.2789, 0.2485, 0.5248], ["Y", "1a", 0.2823, 0.7505, 0.0285], ["Y", "1a", 0.3143, 0.032, 0.7738], ["Y", "1a", 0.4914, 0.9932, 0.4894], ["Y", "1a", 0.5256, 0.7843, 0.8085], ["Y", "1a", 0.5285, 0.2792, 0.3056], ["Y", "1a", 0.56, 0.4989, 0.0602], ["Y", "1a", 0.7418, 0.9633, 0.2731], ["Y", "1a", 0.7751, 0.745, 0.5191], ["Y", "1a", 0.777, 0.2511, 0.0359], ["O", "1a", 0.0058, 0.2173, 0.4735], ["O", "1a", 0.011, 0.4914, 0.3025], ["O", "1a", 0.0192, 0.2714, 0.0089], ["O", "1a", 0.0479, 0.9677, 0.7537], ["O", "1a", 0.0517, 0.4917, 0.7972], ["O", "1a", 0.0571, 0.7882, 0.0498], ["O", "1a", 0.2348, 0.977, 0.4934], ["O", "1a", 0.2586, 0.2209, 0.2674], ["O", "1a", 0.2717, 0.7852, 0.7896], ["O", "1a", 0.2904, 0.7163, 0.2661], ["O", "1a", 0.3219, 0.2918, 0.7939], ["O", "1a", 0.3219, 0.5213, 0.5625], ["O", "1a", 0.5062, 0.7045, 0.0141], ["O", "1a", 0.5069, 0.5193, 0.2843], ["O", "1a", 0.5152, 0.0174, 0.2524], ["O", "1a", 0.5335, 0.2352, 0.0564], ["O", "1a", 0.5395, 0.2665, 0.5568], ["O", "1a", 0.5542, 0.0161, 0.7573], ["O", "1a", 0.7271, 0.7397, 0.7442], ["O", "1a", 0.7363, 0.9762, 0.5248], ["O", "1a", 0.7686, 0.4759, 0.998], ["O", "1a", 0.7757, 0.0191, 0.0667], ["O", "1a", 0.8069, 0.5057, 0.5051], ["O", "1a", 0.8192, 0.7602, 0.2955]]}}, "values": {"formation_energy_eV_per_atom": -3.82, "energy_above_hull_meV_per_atom": 16, "cohesive_energy_eV_per_atom": 7.16, "band_gap_eV": 4.32, "gap_is_direct": false, "least_direct_gap_eV": 4.4, "density_g_per_cm3": 5.22, "volume_Å3_per_atom": 15.55, "magnetic_order": "none", "dimensions_of_bonding": 3, "is_polar": true, "nearest_neighbours_Å": {"Y–O": 2.24, "La–O": 2.34}, "neighbours": {"La1, La2 and La3": "6 O at 2.34 to 2.48 Å", "Y1, Y2, Y3, Y4, Y5, Y6, Y7, Y8, Y9, Y10, Y11, Y12 and Y13": "6 O at 2.24 to 2.37 Å", "O1, O11, O17, O20, O21 and O23": "3 Y at 2.25 to 2.35 Å and 1 La at 2.34 to 2.48 Å", "O2, O7, O9, O10, O12, O13, O14, O15, O16 and O24": "4 Y at 2.24 to 2.37 Å", "O3, O4, O5, O6 and O19": "2 Y at 2.25 to 2.30 Å and 2 La at 2.35 to 2.47 Å", "O8 and O22": "3 Y at 2.25 to 2.32 Å and 1 La at 2.35 to 2.41 Å", "O18": "4 Y at 2.29 to 2.34 Å"}, "shortest_distances_of_other_pairs_Å": {"Y–Y": 3.49, "La–Y": 3.57, "La–La": 3.64}, "lowest_mixture_of_other_formulas": [{"formula": "Y2O3", "space_group": "Ia-3", "share_of_atoms": 0.812, "formation_energy_eV_per_atom": -3.871, "structure_is_from": "the Materials Project"}, {"formula": "La2O3", "space_group": "P-3m1", "share_of_atoms": 0.188, "formation_energy_eV_per_atom": -3.683, "structure_is_from": "the Materials Project"}], "energy_above_that_mixture_meV_per_atom": 16}, "notes_on_the_results": {"notes": ["Through its 6 O, La1 shares edges with 2 La and 4 Y, and corners with 6 Y. Through their 6 O, La2 and La3 each share edges with 1 La and 5 Y, and corners with 1 La (La–O–La 118°) and 5 Y. Through its 6 O, each Y shares edges with 0 to 3 La and 3 to 6 Y, and corners with 0 to 2 La and 4 to 6 Y (Y–O–Y 121 to 129°).", "Another structure of this formula, one built by analogy with a form of Gd₃Y₁₃O₂₄, in space group C2, is level with the crystal, and has nearly the same volume.", "The relaxed crystal is itself among the listed phases, one built by analogy with a form of Gd₃Y₁₃O₂₄.", "No moments survive from a start with parallel spins.", "The band gap is indirect, from a point near k = (−0.15, 0.33, 0.39) to Γ. The least direct gap lies at Γ. Here k is in the reciprocal axes of the conventional cell."]}, "run_times": {"relaxation_and_ground_state": ["The learned potential PET-MAD, first guess at the structure, which DFT may not use (40 atoms): 13 s on 4 vCPUs (AMD EPYC).", "r²SCAN single point, 2 runs (40 atoms): 51 s (4×4×4 k-mesh) and 52 s (3×3×3 k-mesh, spin-polarised) on 16 vCPUs (AMD EPYC).", "r²SCAN relaxation (40 atoms, 3×3×3 k-mesh, 4 steps): 41 s on 16 vCPUs (AMD EPYC).", "r²SCAN single point with band energies, 2 runs (40 atoms, 3×3×3 k-mesh): 36 s (bands at 22 k-points) and 71 s (bands at 80 k-points) on 16 vCPUs (AMD EPYC).", "Together these used 68 vCPU-minutes."]}}